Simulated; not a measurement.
{"series": "Ions by the loss of Cl from MCl2I2, in the gas", "what_changes": "the central atom, M", "about": "These values are gathered from the members' own records, and the series may have further members that aren't given here. A pair of members is compared in the methods that have both. The methods disagree on it if two put it in opposite orders, each by more than any stated margin, and it's otherwise too close to tell if one is within that margin. Signs are counted likewise. A percentage is null where the mean size is within the margin. Agreement between methods doesn't show that they're right.", "quantities": [{"quantity": "the threshold at 0 K of dissociative attachment, with the electron on what is lost, in eV", "methods_and_checks": ["A threshold is the least energy that an electron has to bring for the parts at rest, with no barrier or resonance calculated, and a negative one means that the step gives out energy. Single points in PySCF, in a triple-zeta basis with diffuse functions (quadruple zeta for CCSD(T)), on ωB97X-D3(BJ) structures, with a shared spin–orbit shift and, unless the value is vertical, zero-point energy. A member may never have been made. Each ion has the lowest form that any start reached. Other isomers weren't searched for, and may lie lower. Thresholds of attachment aren't checked against measurements."], "members": [{"member": "e⁻ + CCl2I2 → CClI2 + Cl⁻", "ωB97M-V": -0.71, "PBE0-D3(BJ)": -0.79, "r²SCAN-D4": -0.93, "B2GP-PLYP-D3(BJ)": -0.72, "CCSD(T)": -0.71}, {"member": "e⁻ + SiCl2I2 → SiClI2 + Cl⁻", "ωB97M-V": 0.89, "PBE0-D3(BJ)": 0.78, "r²SCAN-D4": 0.7, "B2GP-PLYP-D3(BJ)": 0.82, "CCSD(T)": 0.87}, {"member": "e⁻ + GeCl2I2 → GeClI2 + Cl⁻", "ωB97M-V": -0.01, "PBE0-D3(BJ)": -0.01, "r²SCAN-D4": -0.1, "B2GP-PLYP-D3(BJ)": 0.04, "CCSD(T)": 0.08}, {"member": "e⁻ + SnCl2I2 → SnClI2 + Cl⁻", "ωB97M-V": -0.13, "PBE0-D3(BJ)": -0.16, "r²SCAN-D4": -0.23, "B2GP-PLYP-D3(BJ)": -0.14, "CCSD(T)": -0.07}], "agreement": {"margin": 0.05, "all methods": {"on_each_member's_sign": {"agree": 3, "disagree": 1}, "on_each_pair's_order": {"agree": 6, "disagree": 0}}, "PBE0-D3(BJ) against ωB97M-V": {"on_each_member's_sign": {"agree": 3, "disagree": 0, "too_close_to_tell": 1}, "on_each_pair's_order": {"agree": 6, "disagree": 0}, "mean_difference": -0.055, "mean_absolute_difference_as_percent_of_the_mean_size": 12.6, "mean_absolute_difference_in_changes_between_members_as_percent_of_their_mean_size": 7.7}, "r²SCAN-D4 against ωB97M-V": {"on_each_member's_sign": {"agree": 3, "disagree": 0, "too_close_to_tell": 1}, "on_each_pair's_order": {"agree": 6, "disagree": 0}, "mean_difference": -0.15, "mean_absolute_difference_as_percent_of_the_mean_size": 34.5, "mean_absolute_difference_in_changes_between_members_as_percent_of_their_mean_size": 9.8}, "B2GP-PLYP-D3(BJ) against ωB97M-V": {"on_each_member's_sign": {"agree": 3, "disagree": 0, "too_close_to_tell": 1}, "on_each_pair's_order": {"agree": 6, "disagree": 0}, "mean_difference": -0.01, "mean_absolute_difference_as_percent_of_the_mean_size": 8.0, "mean_absolute_difference_in_changes_between_members_as_percent_of_their_mean_size": 7.3}, "CCSD(T) against ωB97M-V": {"on_each_member's_sign": {"agree": 3, "disagree": 0, "too_close_to_tell": 1}, "on_each_pair's_order": {"agree": 6, "disagree": 0}, "mean_difference": 0.0325, "mean_absolute_difference_as_percent_of_the_mean_size": 9.8, "mean_absolute_difference_in_changes_between_members_as_percent_of_their_mean_size": 7.9}}}, {"quantity": "the threshold at 0 K of dissociative ionisation, in eV", "methods_and_checks": ["A threshold is the least energy that an electron has to bring for the parts at rest, with no barrier or resonance calculated, and a negative one means that the step gives out energy. Single points in PySCF, in a triple-zeta basis with diffuse functions (quadruple zeta for CCSD(T)), on ωB97X-D3(BJ) structures, with a shared spin–orbit shift and, unless the value is vertical, zero-point energy. A member may never have been made. Each ion has the lowest form that any start reached. Other isomers weren't searched for, and may lie lower. The check that follows covers only the members that are marked as within it. On 16 measured thresholds of dissociative ionisation (of halomethanes, three hydrides and three carbonyls), ωB97M-V is off by a mean of 0.25 eV (2.1%), which passes the limit of 3% that was set beforehand, as do its trends."], "members": [{"member": "e⁻ + CCl2I2 → CClI2⁺ + Cl + 2 e⁻", "note": "It's within the check.", "ωB97M-V": 10.52, "PBE0-D3(BJ)": 10.38, "r²SCAN-D4": 10.23, "B2GP-PLYP-D3(BJ)": 10.31, "CCSD(T)": 10.42}, {"member": "e⁻ + SiCl2I2 → SiClI2⁺ + Cl + 2 e⁻", "ωB97M-V": 11.84, "PBE0-D3(BJ)": 11.77, "r²SCAN-D4": 11.76, "B2GP-PLYP-D3(BJ)": 11.68, "CCSD(T)": 11.76}, {"member": "e⁻ + GeCl2I2 → GeClI2⁺ + Cl + 2 e⁻", "ωB97M-V": 11.46, "PBE0-D3(BJ)": 11.39, "r²SCAN-D4": 11.4, "B2GP-PLYP-D3(BJ)": 11.33, "CCSD(T)": 11.39}, {"member": "e⁻ + SnCl2I2 → SnClI2⁺ + Cl + 2 e⁻", "ωB97M-V": 11.44, "PBE0-D3(BJ)": 11.35, "r²SCAN-D4": 11.39, "B2GP-PLYP-D3(BJ)": 11.29, "CCSD(T)": 11.37}], "agreement": {"margin": 0.05, "all methods": {"on_each_member's_sign": {"agree": 4, "disagree": 0}, "on_each_pair's_order": {"agree": 5, "disagree": 0, "too_close_to_tell": 1}}, "PBE0-D3(BJ) against ωB97M-V": {"on_each_member's_sign": {"agree": 4, "disagree": 0}, "on_each_pair's_order": {"agree": 5, "disagree": 0, "too_close_to_tell": 1}, "mean_difference": -0.0925, "mean_absolute_difference_as_percent_of_the_mean_size": 0.8, "mean_absolute_difference_in_changes_between_members_as_percent_of_their_mean_size": 5.8}, "r²SCAN-D4 against ωB97M-V": {"on_each_member's_sign": {"agree": 4, "disagree": 0}, "on_each_pair's_order": {"agree": 5, "disagree": 0, "too_close_to_tell": 1}, "mean_difference": -0.12, "mean_absolute_difference_as_percent_of_the_mean_size": 1.1, "mean_absolute_difference_in_changes_between_members_as_percent_of_their_mean_size": 18.6}, "B2GP-PLYP-D3(BJ) against ωB97M-V": {"on_each_member's_sign": {"agree": 4, "disagree": 0}, "on_each_pair's_order": {"agree": 5, "disagree": 0, "too_close_to_tell": 1}, "mean_difference": -0.163, "mean_absolute_difference_as_percent_of_the_mean_size": 1.4, "mean_absolute_difference_in_changes_between_members_as_percent_of_their_mean_size": 6.3}, "CCSD(T) against ωB97M-V": {"on_each_member's_sign": {"agree": 4, "disagree": 0}, "on_each_pair's_order": {"agree": 5, "disagree": 0, "too_close_to_tell": 1}, "mean_difference": -0.08, "mean_absolute_difference_as_percent_of_the_mean_size": 0.7, "mean_absolute_difference_in_changes_between_members_as_percent_of_their_mean_size": 2.5}}}, {"quantity": "the threshold at 0 K of dissociative attachment, with the electron on what remains, in eV", "methods_and_checks": ["A threshold is the least energy that an electron has to bring for the parts at rest, with no barrier or resonance calculated, and a negative one means that the step gives out energy. Single points in PySCF, in a triple-zeta basis with diffuse functions (quadruple zeta for CCSD(T)), on ωB97X-D3(BJ) structures, with a shared spin–orbit shift and, unless the value is vertical, zero-point energy. A member may never have been made. Each ion has the lowest form that any start reached. Other isomers weren't searched for, and may lie lower. Thresholds of attachment aren't checked against measurements."], "members": [{"member": "e⁻ + CCl2I2 → CClI2⁻ + Cl", "ωB97M-V": 0.6, "PBE0-D3(BJ)": 0.55, "r²SCAN-D4": 0.36, "B2GP-PLYP-D3(BJ)": 0.53, "CCSD(T)": 0.45}, {"member": "e⁻ + SiCl2I2 → SiClI2⁻ + Cl", "ωB97M-V": 1.21, "PBE0-D3(BJ)": 1.25, "r²SCAN-D4": 1.3, "B2GP-PLYP-D3(BJ)": 1.24, "CCSD(T)": 1.23}, {"member": "e⁻ + GeCl2I2 → GeClI2⁻ + Cl", "ωB97M-V": -0.25, "PBE0-D3(BJ)": -0.18, "r²SCAN-D4": -0.19, "B2GP-PLYP-D3(BJ)": -0.18, "CCSD(T)": -0.19}, {"member": "e⁻ + SnCl2I2 → SnClI2⁻ + Cl", "ωB97M-V": -0.5, "PBE0-D3(BJ)": -0.49, "r²SCAN-D4": -0.49, "B2GP-PLYP-D3(BJ)": -0.58, "CCSD(T)": -0.51}], "agreement": {"margin": 0.05, "all methods": {"on_each_member's_sign": {"agree": 4, "disagree": 0}, "on_each_pair's_order": {"agree": 6, "disagree": 0}}, "PBE0-D3(BJ) against ωB97M-V": {"on_each_member's_sign": {"agree": 4, "disagree": 0}, "on_each_pair's_order": {"agree": 6, "disagree": 0}, "mean_difference": 0.0175, "mean_absolute_difference_as_percent_of_the_mean_size": 6.6, "mean_absolute_difference_in_changes_between_members_as_percent_of_their_mean_size": 6.5}, "r²SCAN-D4 against ωB97M-V": {"on_each_member's_sign": {"agree": 4, "disagree": 0}, "on_each_pair's_order": {"agree": 6, "disagree": 0}, "mean_difference": -0.02, "mean_absolute_difference_as_percent_of_the_mean_size": 15.6, "mean_absolute_difference_in_changes_between_members_as_percent_of_their_mean_size": 17.4}, "B2GP-PLYP-D3(BJ) against ωB97M-V": {"on_each_member's_sign": {"agree": 4, "disagree": 0}, "on_each_pair's_order": {"agree": 6, "disagree": 0}, "mean_difference": -0.0125, "mean_absolute_difference_as_percent_of_the_mean_size": 9.8, "mean_absolute_difference_in_changes_between_members_as_percent_of_their_mean_size": 9.2}, "CCSD(T) against ωB97M-V": {"on_each_member's_sign": {"agree": 4, "disagree": 0}, "on_each_pair's_order": {"agree": 6, "disagree": 0}, "mean_difference": -0.02, "mean_absolute_difference_as_percent_of_the_mean_size": 9.4, "mean_absolute_difference_in_changes_between_members_as_percent_of_their_mean_size": 11.0}}}]}